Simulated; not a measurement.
{"formula": "Ba2ZnF6", "space_group": "I4/mmm", "property": "refractive index and optical absorption", "method": {"name": "r²SCAN by independent particles, moved to HSE06's gap, without excitons, local fields, phonons or spin–orbit coupling", "program": "dft", "known_error": "In our tests on 54 crystals with direct gaps over 1.2 eV, it missed the refractive index measured below the gap by 3% on average, while Abbe numbers were about a quarter too high, and absorption near the edge was often only half the measured."}, "notes": ["The onsets rest on HSE06's gap, which is too narrow in such halides, and leave out excitons, which lower a real edge and so take back part of that error. In our tests on five, that gap lay from 1.5 eV under the measured edge of absorption to 0.3 above it.", "The remaining notes are on the crystal's structure and ground state.", "The gap of a halide in r²SCAN is typically 25 to 35% too narrow, by our tests."], "values": {"refractive_index_at_long_wavelengths": 1.56, "electronic_permittivity": 2.45, "refractive_index_at_589_nm": 1.57, "refractive_index_at_589_nm_by_polarisation": {"across c": 1.58, "along c": 1.57}, "birefringence_at_long_wavelengths": 0.003, "birefringence_at_589_nm": 0.003, "abbe_number": 88, "onset_of_direct_absorption_at_1_per_μm_eV": 8.16, "onset_above_band_gap_eV": 0.82, "onset_of_direct_absorption_at_10_per_μm_eV": 8.49, "direct_absorption_at_589_nm_per_μm": 0, "efficiency_of_an_ideal_solar_cell_0.5_μm_thick_by_direct_absorption_percent": 0.0}, "structure": {"cell": {"a": 4.123, "c": 15.961}, "sites": [["Ba", "4e", 0, 0, 0.3496], ["Zn", "2a", 0, 0, 0], ["F", "4c", 0, 0.5, 0], ["F", "4d", 0, 0.5, 0.25], ["F", "4e", 0, 0, 0.1212]], "relaxed_in": "r²SCAN", "starting_structure": "a calculated one from the Materials Project"}, "ground_state": {"method": "r²SCAN", "program": "dft", "energy_above_hull_meV_per_atom": 4, "magnetic_order": "none"}, "notes_on_the_results": {"notes": ["Every transition is moved up by 1.36 eV, which makes the least direct gap 8.12 eV, as in HSE06. The band gap in HSE06 is 7.34 eV, and without phonons nothing is absorbed between the two.", "The transition across r²SCAN's least direct gap, at Γ, is allowed: its Kane energy 2|p|²/m is 2.1 eV, as a mean over polarisations (3.2 across c and 0.00 along c). That is summed over the 2 transitions within about 0.03 eV of the lowest.", "Some polarisation reaches 1 per μm at 8.14 eV, and at 8.33 eV all of them do, a spread of 0.19 eV. By axis, it is first reached at 8.14 eV across c and 8.33 eV along c.", "Up to 15 eV, the mean ε₂, smoothed, has peaks of 1.4 at 9.7 eV, 2.9 at 11.4 eV and 2.7 at 12.9 eV."]}, "run_times": {"this_property": ["HSE06 single point with band energies (9 atoms, 75 k-points, bands at 1 k-point): 25 s on 16 vCPUs (AMD EPYC).", "r²SCAN single point with independent-particle optics, 2 runs (9 atoms, 147 k-points): 9 s (1 k-point for the optics, 32 empty bands) and 2.8 min (43 empty bands) on 4 vCPUs (Intel Xeon).", "Together these used 18 vCPU-minutes."]}}